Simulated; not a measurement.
{"step": "Al–O + HF → Al–F + H–O", "site": "one of the stack's own Al–O bonds", "place": "1.2 Å into the amorphous Al₂O₃ from interface 1, the upper cation-terminated (001) face of GaAs under Al₂O₃", "stack": "Al₂O₃ on Ga-terminated GaAs(001)", "series": ["the reactions of one bond (at Al200–O114, one of the stack's own Al–O bonds) in a stack of Al₂O₃ on Ga-terminated GaAs(001), by the reagent"], "model": "The clean cell has 257 atoms and is 11.3 × 11.3 Å in the plane. It repeats 18 Å of GaAs and 13 Å of amorphous Al₂O₃, with no vacuum. The cell is a periodic stack of 18 Å of GaAs(001), at its own r²SCAN lattice in the plane, and 13 Å of amorphous Al₂O₃, of about 3.2 g/cm³. The channel's two faces have 31 Ga–O and 2 Ga–H bonds. The film has just enough oxygen to close every shell. The learned potentials NEP89 and PET-MAD melted the film and cooled it over about 140 ps, with restraints that kept the faces' chosen bonds, the layers and a small dipole, and kept it from crystallising. It was chosen from several such quenches for a clean gap and a weak field in the channel, in r²SCAN. r²SCAN made and undid 24 defects in it, to let it settle, and relaxed its atoms and its period. A real interface has many local structures, and this is only one model.", "method": "Plane-wave PAW DFT in our DFT code, with waves that fade out about a cutoff of 510 eV and end at 561, the one k-point (¼, ¼, ¼) and 0.01 eV of Gaussian smearing. A model of springs sketched routes for this step, with its possible partners and the sides from which they meet. PET-MAD and another learned potential followed those, and proposed 2 routes. The meta-GGA r²SCAN took a single point at each one's top, and relaxed the ends of each, with all atoms free in a fixed lattice. It ran a climbing-image nudged elastic band of five inner images on 1 of them. The screened hybrid HSE06 then relaxed that route's ends and band again. The values in the double range-separated hybrid HISS are single points on HSE06's structures. The values in r²SCAN+rVV10 and the GGA RPBE are single points on r²SCAN's structures. The periodic images of each stage's fitted dipole are removed by this study's own model of layered dielectrics. Every functional's start, top and end were solved with a search for lower electronic states. This is one step at one site of one model, and another mechanism can be lower. The energies have no vibrations, tunnelling or temperature.", "known_errors": "Against 10 measured activation energies of H₂'s reaction with dangling bonds and of the H's loss, with zero-point terms, HSE06 was 0.35 eV off on average (16% of their size). That missed our marks, but beat predicting no change between like cases. The others' mean misses were: HISS 0.36 eV (17%), r²SCAN 0.39 eV (18%). At the Si and Ge of a channel, its barriers counted from H₂ in the gas were on average 0.33 eV too low (21%), and its energies to free an H atom 0.48 eV too high (18%). Some of the measured barriers count from H₂ dissolved in the oxide, which could move that first error by 0.1 eV (6%) either way. Those are all in Si, SiGe, SiC or SiO₂, and no other material's, passivant's or step's energy was checked. In 162 cases drawn at random, a wider search from another seed found a top over 0.1 eV lower in r²SCAN for 11, by up to 1.05 eV (65% of its barrier). In 124 cases, VASP's r²SCAN barrier on the same structures differed by 0.01 eV on average (0.9%).", "notes": ["In HSE06 and r²SCAN no part of the molecule ends on the bond's own Al200.", "In HSE06 and r²SCAN an atom over 5 Å away moves by over 0.4 Å between the ends, so the energies may include a change in the stack itself.", "In HSE06 and r²SCAN the start lies under 0.03 eV below the top, and so is hardly a minimum."], "conventions": "The reaction energy is the end's less the start's. Each is this route's own local minimum, with the reactants or the products side by side, and their lowest form can lie well under it. Atoms keep their numbers in the clean stack, but for added ones and the site's own H, which follow those, and z runs across the layers. Each near atom is given in one periodic image, so a bond may cross the cell's edge. An IAO charge is an atom's charge in our DFT code's intrinsic atomic orbitals.", "bonds_in_HSE06": {"broken": ["Ga100–O222", "O112–Al137", "O113–Al201", "O114–Al200", "Al181–O211", "Al201–O251", "F258–H259"], "formed": ["O114–H259", "Al147–F258", "Al167–F258", "Al172–O222", "O234–Al246"]}, "barrier_eV": {"HSE06": 0.02, "HISS": 0.02, "r²SCAN": 0.02, "r²SCAN+rVV10": 0.02, "RPBE": 0.03}, "reverse_barrier_eV": {"HSE06": 1.57, "HISS": 1.78, "r²SCAN": 1.58, "r²SCAN+rVV10": 1.56, "RPBE": 1.41}, "reaction_energy_eV": {"HSE06": -1.55, "HISS": -1.76, "r²SCAN": -1.56, "r²SCAN+rVV10": -1.53, "RPBE": -1.38}, "eV over the neutral site alone and HF in the gas": {"start": {"HSE06": 0.87, "HISS": 0.81, "r²SCAN": 0.61, "r²SCAN+rVV10": 0.42, "RPBE": 1.35}, "top": {"HSE06": 0.89, "HISS": 0.83, "r²SCAN": 0.63, "r²SCAN+rVV10": 0.44, "RPBE": 1.38}, "end": {"HSE06": -0.68, "HISS": -0.95, "r²SCAN": -0.95, "r²SCAN+rVV10": -1.11, "RPBE": -0.03}}, "agreement_of_the_functionals": {"spread_of_the_barrier": "0.01 eV, where HSE06's barrier is 0.02 eV", "all_give_the_reaction_energy_one_sign": true}, "paths": {"HSE06": {"distance_along_it_angstrom": [0.0, 0.41, 1.9, 3.58, 5.08, 6.95, 8.92], "uncorrected_energy_eV": [0.0, 0.02, -1.0, -1.01, -1.53, -1.42, -1.55], "lengths_angstrom": {"Ga100–O222": [2.12, 2.12, 2.51, 2.91, 2.97, 2.98, 2.98], "O112–Al137": [1.92, 1.92, 1.96, 2.18, 2.58, 2.54, 2.79], "O113–Al201": [1.99, 2.0, 2.12, 2.81, 2.87, 2.88, 2.93], "O114–Al200": [1.91, 1.94, 2.81, 2.96, 3.2, 3.28, 3.42], "O114–H259": [2.41, 2.11, 1.01, 1.02, 0.98, 0.96, 0.96], "Al147–F258": [3.07, 3.05, 3.06, 2.96, 1.83, 1.81, 1.96], "Al167–F258": [2.89, 3.02, 3.08, 3.24, 3.1, 3.01, 1.98], "Al172–O222": [2.84, 2.85, 2.62, 2.07, 2.02, 2.01, 2.0], "Al181–O211": [2.08, 2.08, 2.15, 2.8, 2.89, 2.9, 2.81], "Al200–F258": [3.83, 3.8, 4.09, 4.06, 3.15, 3.05, 2.74], "Al201–O251": [2.22, 2.22, 2.42, 2.76, 2.85, 2.85, 2.92], "O234–Al246": [2.63, 2.62, 2.6, 2.31, 2.13, 2.15, 2.08], "F258–H259": [0.96, 0.94, 1.34, 1.34, 1.62, 3.38, 3.38]}}, "r²SCAN": {"distance_along_it_angstrom": [0.0, 0.42, 1.84, 3.41, 4.93, 6.71, 8.63], "uncorrected_energy_eV": [0.0, 0.02, -1.0, -1.05, -1.51, -1.41, -1.56], "lengths_angstrom": {"Ga100–O222": [2.14, 2.14, 2.46, 2.89, 2.96, 2.98, 2.98], "O112–Al137": [1.92, 1.92, 1.96, 2.15, 2.53, 2.58, 2.76], "O113–Al201": [1.99, 2.0, 2.09, 2.77, 2.86, 2.87, 2.91], "O114–Al200": [1.91, 1.94, 2.76, 2.99, 3.21, 3.29, 3.43], "O114–H259": [2.42, 2.12, 1.02, 1.02, 0.98, 0.96, 0.97], "Al147–F258": [3.05, 3.02, 3.05, 2.94, 1.84, 1.8, 1.98], "Al167–F258": [2.89, 3.02, 3.08, 3.2, 3.11, 2.92, 1.97], "Al172–O222": [2.82, 2.83, 2.65, 2.07, 2.02, 2.0, 2.0], "Al181–O211": [2.08, 2.08, 2.11, 2.76, 2.87, 2.88, 2.79], "Al200–F258": [3.82, 3.79, 4.09, 4.07, 3.13, 3.0, 2.74], "Al201–O251": [2.24, 2.24, 2.4, 2.75, 2.84, 2.86, 2.91], "O234–Al246": [2.64, 2.63, 2.61, 2.35, 2.15, 2.14, 2.09], "F258–H259": [0.96, 0.94, 1.34, 1.36, 1.68, 3.27, 3.39]}}}, "hydrogen's_vibrations_in_r²SCAN": {"moving_atoms_with_all_others_held": ["H259"], "harmonic_modes_per_cm": {"start": [705, 1032, 3033], "top": ["168i", 773, 3501], "end": [516, 987, 3584]}, "zero_point_energy_to_add_eV": {"barrier": {"H": -0.031, "D": -0.022}, "reverse_barrier": {"H": -0.05, "D": -0.036}, "reaction_energy": {"H": 0.02, "D": 0.014}}}, "rates": {"about": "Estimates as (kT/h) exp(−barrier/kT), with any zero-point term above, and with no entropy or tunnelling. They are for atoms that already lie as at that end, so the supply of a reactant isn't in them. A barrier under 0.15 eV has none, nor has a path with no top between its ends, or an end that is held or that lies over a dip. The isotope ratio is from the harmonic partition functions of the modes above. An error of 0.1 eV is a factor of 18 at 125 °C, and of 6 at 400 °C.", "reverse at 125 °C": {"log10_per_second": {"HSE06": -6.3, "HISS": -9.0, "r²SCAN": -6.4, "r²SCAN+rVV10": -6.2, "RPBE": -4.3}, "spread_in_decades": 4.7, "rate_over_that_with_D_for_every_moving_H": 1.7}, "reverse at 400 °C": {"log10_per_second": {"HSE06": 1.8, "HISS": 0.2, "r²SCAN": 1.7, "r²SCAN+rVV10": 1.8, "RPBE": 3.0}, "spread_in_decades": 2.8, "rate_over_that_with_D_for_every_moving_H": 1.5}}, "electrons_in_HSE06": {"gap of GaAs, eV": 1.25, "start": {"iao_charges": {"F258": -0.42, "H259": 0.44, "O114": -0.86, "Al200": 1.32}}, "top": {"iao_charges": {"F258": -0.41, "H259": 0.45, "O114": -0.87, "Al200": 1.32}}, "end": {"iao_charges": {"F258": -0.54, "H259": 0.39, "O114": -0.73, "Al200": 1.34}}}, "ends_in_HSE06": {"start": [{"atom": "F258", "bonds_angstrom": {"H259": 0.957}}, {"atom": "H259", "bonds_angstrom": {"F258": 0.957}}, {"atom": "O114", "bonds_angstrom": {"Al167": 1.786, "Ga102": 1.812, "Al200": 1.907}, "bond_angles_degrees": [95.6, 100.1, 160.9]}, {"atom": "Al200", "bonds_angstrom": {"O152": 1.807, "O105": 1.855, "O242": 1.892, "O114": 1.907, "O155": 1.939}}], "end": [{"atom": "F258", "bonds_angstrom": {"Al147": 1.96, "Al167": 1.983}, "bond_angles_degrees": [97.8]}, {"atom": "H259", "bonds_angstrom": {"O114": 0.963}}, {"atom": "O114", "bonds_angstrom": {"H259": 0.963, "Al167": 1.835, "Ga102": 1.915}, "bond_angles_degrees": [110.9, 112.5, 127.3]}, {"atom": "Al200", "bonds_angstrom": {"O152": 1.757, "O105": 1.787, "O155": 1.817, "O242": 1.822}, "bond_angles_degrees": [99.8, 103.7, 109.2, 112.7, 113.2, 117.1]}]}, "near_atoms_in_HSE06_angstrom": {"start": {"H259": [0.21, 0.21, 0.17], "F258": [-0.68, 0.36, -0.16], "O111": [1.75, -0.28, 0.58], "O114": [-0.51, -2.09, 0.19], "Al167": [0.65, -1.63, 1.47], "Ga99": [2.2, 0.62, -1.04], "O163": [-0.33, -0.46, 2.54], "O116": [0.06, 2.72, 0.58], "Ga104": [-1.14, 2.61, -0.94], "As96": [0.52, 1.72, -2.52], "Ga102": [-1.17, -2.61, -1.42], "Al246": [-0.51, 2.31, 2.27], "Al147": [-2.14, -0.19, 2.48], "O179": [-2.04, 1.53, 2.09], "O106": [-2.77, 1.88, -0.37], "Al200": [-1.8, -3.03, 1.23], "O242": [-2.96, -1.62, 1.73], "O152": [-0.33, -3.03, 2.28], "Al172": [1.75, 3.35, 0.52], "O168": [2.3, -2.23, 2.05], "Ga103": [-3.75, 0.47, -1.25], "As89": [3.35, -1.08, -2.37], "O105": [-2.43, -3.66, -0.4], "Al137": [-3.57, 2.24, 1.24], "O234": [1.96, 3.22, 2.29], "As94": [0.5, -3.93, -2.56], "O211": [-4.46, 0.66, 1.92], "Ga98": [4.35, -2.67, -0.71], "O108": [3.25, -4.13, -0.13], "Al170": [0.36, -4.29, 3.14], "Al181": [-4.99, -1.34, 1.76], "O251": [-3.32, 3.9, 2.17], "O155": [-2.45, -4.67, 2.03], "Ga100": [4.62, 3.21, -0.64], "Ga97": [2.19, -5.18, -1.34], "O112": [-5.1, 3.0, 0.36], "O222": [4.26, 4.61, 0.92], "O233": [-5.01, -3.16, 2.36], "Al175": [-4.16, -4.62, 1.78], "Al201": [-5.39, 4.36, 1.5], "O113": [-4.59, -5.53, 0.38]}, "top, those over 0.1 Å from the start": {"H259": [0.0, 0.0, 0.0], "F258": [-0.84, 0.36, -0.21]}, "end, those over 0.1 Å from the start": {"H259": [1.28, -2.7, -0.52], "F258": [-1.2, -0.73, 0.66], "O111": [1.8, -0.05, 0.75], "O114": [0.54, -2.1, -0.37], "Al167": [0.54, -1.4, 1.32], "Ga99": [2.05, 0.71, -0.92], "O163": [-0.22, -0.63, 2.77], "O116": [0.17, 2.8, 0.51], "Ga104": [-1.08, 2.81, -0.9], "Ga102": [-0.98, -2.62, -1.41], "Al246": [-0.19, 2.37, 2.27], "Al147": [-1.99, -0.27, 2.39], "O179": [-1.7, 1.49, 2.13], "O106": [-2.7, 2.03, -0.25], "Al200": [-2.18, -3.19, 1.38], "O242": [-3.19, -1.74, 1.86], "O152": [-0.5, -3.03, 1.86], "Al172": [1.99, 3.54, 0.57], "O168": [2.2, -2.18, 1.95], "Ga103": [-3.65, 0.57, -1.11], "As89": [3.27, -1.0, -2.31], "O105": [-2.26, -3.54, -0.37], "Al137": [-3.21, 2.25, 1.49], "O234": [1.74, 3.13, 2.36], "As94": [0.51, -3.98, -2.75], "O211": [-4.25, 0.96, 2.09], "O108": [3.13, -4.08, -0.2], "Al170": [0.2, -4.13, 2.99], "Al181": [-5.07, -1.71, 1.83], "O251": [-3.3, 3.85, 2.29], "O155": [-2.68, -4.8, 2.05], "Ga100": [4.65, 3.0, -1.05], "Ga97": [2.14, -5.21, -1.45], "O112": [-5.55, 3.22, 0.33], "O222": [3.57, 4.55, 1.26], "O233": [-5.12, -3.42, 2.4], "Al175": [-4.4, -4.93, 1.73], "Al201": [-6.15, 4.07, 1.71], "O113": [-4.7, -5.27, 0.13]}}, "run_times": ["r²SCAN relaxation in our DFT code (257 atoms): 99 s on 16 vCPUs (AMD EPYC).", "r²SCAN single point with a search for lower states in our DFT code, 4 runs (257 to 259 atoms): 109 to 743 s each on 32 vCPUs (AMD EPYC, Intel Xeon).", "sketches of the reaction's routes from a model of springs: 5 s on 2 vCPUs (AMD EPYC).", "searches for saddles and their ends with a learned potential, and not DFT (259 atoms): 30 s on one shared H100.", "search of the reaction's routes with the learned potential PET-MAD (259 atoms): 1,191 s on 16 vCPUs (AMD EPYC).", "r²SCAN single point in our DFT code, 2 runs (259 atoms): 117 to 167 s each on 16 vCPUs (AMD EPYC).", "r²SCAN relaxation of a reaction's end in our DFT code, 4 runs (259 atoms): 235 to 617 s each on 16 vCPUs (AMD EPYC, AMD EPYC 9755, Intel Xeon).", "r²SCAN elastic band in our DFT code (259 atoms): 851 s on 32 vCPUs (AMD EPYC).", "HSE06 relaxation in our DFT code (257 atoms): 25 s on one H200.", "HSE06 single point with a search for lower states in our DFT code (257 atoms): 46 s on one H200.", "HSE06 relaxation of a reaction's end in our DFT code, 2 runs (259 atoms): 381 to 429 s each on 32 vCPUs (AMD EPYC 9755).", "HSE06 elastic band in our DFT code (259 atoms): 157 s on one H100.", "HSE06 single point with a search for lower states in our DFT code, 3 runs (259 atoms): 50 to 56 s each on one H100.", "HISS single point with a search for lower states in our DFT code, 3 runs (259 atoms): 69 to 114 s each on one H100.", "HISS single point with a search for lower states in our DFT code (257 atoms): 120 s on one H200.", "RPBE single point with a search for lower states in our DFT code, 4 runs (257 to 259 atoms): 86 to 264 s each on 32 vCPUs (AMD EPYC, Intel Xeon).", "r²SCAN+rVV10 single point with a search for lower states in our DFT code, 4 runs (257 to 259 atoms): 108 to 240 s each on 32 vCPUs (AMD EPYC, Intel Xeon).", "r²SCAN displacements of hydrogen in our DFT code, 3 runs (259 atoms): 283 to 585 s each on 16 vCPUs (AMD EPYC, Intel Xeon, Intel Xeon Platinum 8488C)."]}